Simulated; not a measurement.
{"formula": "La2Sn", "space_group": "Pnma", "property": "optical response and colour of a metal", "method": {"name": "r²SCAN", "program": "dft", "known_error": "In our tests on 21 metals, its reflectance near 633 nm missed the measured one by 4 percentage points in the median, but by 19 to 28 in copper, TiN and AuAl₂, and in an earlier test by 38 in VN."}, "notes": ["The spectrum is that of independent particles, without local fields or spin–orbit coupling. The free electrons' damping isn't calculated, but taken as 0.1 eV. The transitions between bands are smeared by 0.1 eV, and their lifetimes, which would smooth peaks and dips, are left out.", "A reflectance is a flat surface's at normal incidence, and the colour is that of its mirror reflection in daylight. They and ε are means over polarisations. The film is free-standing and has that mean ε, and the sunlight is AM1.5G. The sphere is far smaller than the wavelength, and a value for a range is a mean over photon energy.", "r²SCAN misplaces the f levels of La, so the transitions from or to them are unreliable.", "The lowest plasmon is taken as the first energy at which ε₁ rises through zero with an ε₂ under 2, or under 5 if that zero is sharp. The strongest peak of energy loss can lie far higher. Over 8 eV ε₁ often grazes zero, so the plasmon can be many eV wide, and another zero could have counted. Its energy hasn't been tested against measurement."], "structure": {"cell": {"a": 7.149, "b": 5.088, "c": 10.76}, "sites": [["La", "4c", 0.0889, 0.25, 0.1988], ["La", "4c", 0.1721, 0.25, 0.5556], ["Sn", "4c", 0.1964, 0.25, 0.8741]], "relaxed_in": "r²SCAN", "starting_structure": "a calculated one from the Alexandria database"}, "values": {"unscreened_plasma_energy_of_free_electrons_eV": 1.83, "least_unscreened_plasma_energy_over_polarisations_eV": 1.74, "polarisation_of_plasmon_and_onset": "along b", "lowest_plasmon_eV": 12.08, "interband_onset_eV": null, "reflectance_percent": {"450 nm": 49, "550 nm": 52, "633 nm": 55, "650 nm": 55}, "permittivity_at_633_nm": {"ε1": -0.53, "ε2": 20}, "interband_ε2": {"0.5 eV": 61, "0.75 eV": 42, "1 eV": 30, "1.25 eV": 24, "1.5 eV": 27, "2 eV": 20, "3 eV": 14, "5 eV": 7.1}, "plasmonic_quality_−ε1/ε2_at_633_nm": 0.03, "colour_CIELAB": {"L*": 78, "a*": 1, "b*": 3, "C*": 4}, "sunlight_absorbed_by_an_opaque_piece_percent": 45, "daylight_through_a_10_nm_film_percent": 26, "width_of_hyperbolic_range_eV": 0.0, "absorption_of_a_small_sphere_in_water_um2_per_um3": {"400 to 700 nm": 16, "700 to 1350 nm": 5.2}, "mean_interband_ε2_from_800_to_2500_nm": 34}, "ground_state": {"method": "r²SCAN", "program": "dft", "energy_above_hull_meV_per_atom": 1, "magnetic_order": "none"}, "notes_on_the_results": {"notes": ["The free electrons' plasma energy is 1.83 eV (1.7 along a, 2.0 along b and 1.8 along c). The plasmon is given for light polarised along b, where the crystal conducts best. That polarisation's ε₁ first rises through zero at 0.56 eV, but with an ε₂ of 46 that is too damped to count as a plasmon. The lowest zero that is sharp, or has little loss, is the plasmon at 12.08 eV.", "For light polarised along b, the ε₂ of the transitions between bands is already over 1 at 0.3 eV, the lowest energy that is looked at, so no onset is given. A clear window, in which it stays under 1 just above the plasmon, is looked for only where the plasmon lies under 5 eV.", "At 633 nm, by axis, ε is 0.21 + 20i along a, 3.6 + 22i along b and −5.4 + 19i along c. Depending on the polarisation, it reflects 53% along a, 53% along b and 59% along c, a contrast of 6 points.", "The absorption of a small sphere of it in water has no strong, clear peak between 0.5 and 5 eV, but rises to 74 μm² per μm³ by 5 eV. The sphere's plasmon needs ε₁ near −3.5 and a small ε₂.", "From 1.57 eV to 2.85 eV, ε₁ is negative for one polarisation and positive for another, and that is the widest of several such stretches. But to count as hyperbolic it has to be larger in size than ε₂ in both, and no such range is 0.05 eV wide. Within that stretch it comes nearest at 1.86 eV, where ε is 0.71 + 20i along a, 4.9 + 22i along b and −5.1 + 23i along c."]}, "run_times": {"this_property": ["r²SCAN single point with independent-particle optics (12 atoms, 168 k-points, 84-point k-mesh for the optics, 275 bands, k·p interpolation between the k-points): 4.0 min on 4 vCPUs (AMD EPYC)."]}}